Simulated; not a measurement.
{"formula": "BaZnGaF7", "space_group": "P2_1/c", "property": "electric field gradients and quadrupole couplings", "method": {"name": "r²SCAN", "program": "dft", "known_error": "In our tests on 74 crystals, 83 quadrupole couplings of various elements lay typically 10% from the measured ones, and within 25% four times in five, though small ones can be far off."}, "notes": ["The gradients are for atoms at rest. Vzz is the tensor's principal value of largest size. A coupling is the size of eQVzz/h, for the isotope's tabulated quadrupole moment Q (Stone, IAEA, INDC(NDS)-0833, 2021). A site's number counts its element's sites in the structure's order.", "The remaining notes are on the crystal's structure and ground state.", "The gap of a halide in r²SCAN is typically 25 to 35% too narrow, by our tests."], "caution": "Some of these results are doubtful; see the notes after them.", "structure": {"cell": {"a": 5.381, "b": 10.792, "c": 9.053, "beta": 94.91}, "sites": [["Ba", "4e", 0.2221, 0.1682, 0.0406], ["Zn", "4e", 0.1825, 0.5631, 0.1145], ["Ga", "4e", 0.31, 0.6204, 0.7388], ["F", "4e", 0.0152, 0.5209, 0.7254], ["F", "4e", 0.1106, 0.7329, 0.2096], ["F", "4e", 0.1509, 0.095, 0.5018], ["F", "4e", 0.2886, 0.5919, 0.5304], ["F", "4e", 0.3327, 0.6511, 0.9431], ["F", "4e", 0.4007, 0.2112, 0.7798], ["F", "4e", 0.4997, 0.5294, 0.2376]], "relaxed_in": "r²SCAN", "starting_structure": "a measured one from the Crystallography Open Database"}, "values": {"sites": {"Ba": {"Vzz_1e21_V_per_m2": 6.68, "asymmetry": 0.65, "isotope": "137Ba", "quadrupole_coupling_size_MHz": 38.1, "highest_NQR_line_MHz": 20.4}, "Zn": {"Vzz_1e21_V_per_m2": 1.86, "asymmetry": 0.81, "isotope": "67Zn", "quadrupole_coupling_size_MHz": 5.48, "highest_NQR_line_MHz": 1.5}, "Ga": {"Vzz_1e21_V_per_m2": 2.17, "asymmetry": 0.58, "Vzz_axis": "towards a neighbouring F", "isotope": "69Ga", "quadrupole_coupling_size_MHz": 8.99, "highest_NQR_line_MHz": 4.74}, "F1": {"Vzz_1e21_V_per_m2": 9.06, "asymmetry": 0.31}, "F2": {"Vzz_1e21_V_per_m2": 8.97, "asymmetry": 0.27}, "F3": {"Vzz_1e21_V_per_m2": -5.88, "asymmetry": 0.6}, "F4": {"Vzz_1e21_V_per_m2": 7.18, "asymmetry": 0.2}, "F5": {"Vzz_1e21_V_per_m2": 10.6, "asymmetry": 0.45}, "F6": {"Vzz_1e21_V_per_m2": 8.34, "asymmetry": 0.39}, "F7": {"Vzz_1e21_V_per_m2": 9.94, "asymmetry": 0.62}}}, "ground_state": {"method": "r²SCAN", "program": "dft", "energy_above_hull_meV_per_atom": 0, "magnetic_order": "none"}, "notes_on_the_results": {"notes": ["By Löwdin's projections, Ga's p orbital along the axis of Vzz holds 0.37 electrons, and the two across it 0.38 each on average. These counts move charge from anions to cations, so they compare only between sites with like neighbours, and to about 0.03 electron. In our tests an imbalance of under 0.2 electron followed the gradient poorly.", "Where the asymmetry is near 1, Vzz's sign and axis say little."]}, "run_times": {"this_property": ["r²SCAN single point with electric field gradients (40 atoms, 84 k-points): 18 s on 16 vCPUs (AMD EPYC).", "r²SCAN single point (40 atoms, 84 k-points): 29 s on 16 vCPUs (AMD EPYC).", "Together these used 13 vCPU-minutes."]}}